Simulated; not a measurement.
{"formula": "Y3Au5Al6", "space_group": "Pmmn", "property": "plasma frequency and Fermi velocity", "method": {"name": "r²SCAN", "program": "The DFT code and BoltzTraP2 26.3.1", "known_error": "In our tests on 28 metals, its plasma frequencies missed the measured ones by 13% in the median and were mostly too high, most of all in the magnets Fe and FeSn, at 1.7 and 2.6 times the measured."}, "notes": ["BoltzTraP2 interpolated the bands from 1284 irreducible k-points. The sums over the Fermi surface are at 300 K, without spin–orbit coupling. The plasma frequency is Drude's, unscreened. All electrons are taken to have one mean free path λ, which isn't calculated. Correlations that make electrons heavier are left out."], "values": {"plasma_frequency_eV": 3.02, "rms_fermi_velocity_1e5_m_per_s": 4.1, "resistivity_times_mean_free_path_1e-16_ohm_m2": 25.7, "lowest_plasma_frequency_eV": 1.53, "highest_plasma_frequency_eV": 4.34, "resistivity_times_mean_free_path_along_best_axis_1e-16_ohm_m2": 13.6, "resistivity_times_mean_free_path_along_worst_axis_1e-16_ohm_m2": 87.7}, "structure": {"origin_choice": 2, "cell": {"a": 4.304, "b": 12.867, "c": 9.611}, "sites": [["Y", "2a", 0.25, 0.25, 0.2499], ["Y", "4e", 0.25, 0.5545, 0.2445], ["Au", "2a", 0.25, 0.25, 0.7977], ["Au", "4e", 0.25, 0.1295, 0.5312], ["Au", "4e", 0.25, 0.5935, 0.8647], ["Al", "2b", 0.25, 0.75, 0.0356], ["Al", "2b", 0.25, 0.75, 0.4288], ["Al", "4e", 0.25, 0.0956, 0.9833], ["Al", "4e", 0.25, 0.5714, 0.5928]], "relaxed_in": "r²SCAN", "starting_structure": "a calculated one from the Alexandria database"}, "ground_state": {"method": "r²SCAN", "program": "dft", "energy_above_hull_meV_per_atom": 7, "magnetic_order": "none"}, "notes_on_the_results": {"notes": ["The plasma frequency is 4.34 eV along a, 2.50 along b and 1.53 along c, with a root mean square of 3.02. On their own k-mesh, these sums have 0.40 states per eV and atom at the Fermi level.", "The resistivity times λ is 13.6 × 10⁻¹⁶ Ω m² along a, 31.5 along b and 87.7 along c, with a harmonic mean of 25.7."]}, "run_times": {"this_property": ["r²SCAN single point with band energies, 10 runs (28 atoms, 84 k-points): from 28 s (bands at 36 k-points) to 1.9 min (bands at 508 k-points) on 16 vCPUs, summing to 11 min.", "BoltzTraP2, band interpolation and Boltzmann transport, 5 runs (28 atoms): from 4 s (13 bands, 84 irreducible k-points) to 14 s (13 bands, 1,284 irreducible k-points) on 4 vCPUs (AMD EPYC), summing to 34 s.", "Together these used 2.9 vCPU-hours."]}}